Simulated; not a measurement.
{"formula": "BaLaAgTe2Se", "space_group": "Cmcm", "property": "spin–orbit splittings at the band edges", "method": {"name": "r²SCAN with spin–orbit coupling", "program": "dft", "known_error": "In our tests on 11 semiconductors with no atom heavier than tellurium, r²SCAN's split-off energies were typically 5% under the measured ones (in Carrier and Wei, arXiv:cond-mat/0403409), while its gaps are usually too narrow, and its spin splittings have had only one test against measurement (Sakano et al., arXiv:1205.3005)."}, "notes": ["The bands, and so the gap, were made self-consistent with spin–orbit coupling, with no atom moved.", "The crystal has an inversion, which with time reversal keeps every level twofold, so no band's spins are split.", "Coordinates of k are in the reciprocal axes of the conventional cell.", "The remaining notes are on the crystal's structure and ground state.", "r²SCAN+rVV10 puts Cu's and Ag's filled d levels too high, so such a compound's gap is typically 0.6 to 1.1 eV too narrow, and can close.", "With spin–orbit coupling a gap in r²SCAN+rVV10 is usually too narrow, so it needn't be nearer the real one than the gap without."], "caution": "Some of these results are doubtful; see the notes after them.", "values": {"r²SCAN_gap_without_the_coupling_eV": 1.39, "r²SCAN_gap_with_the_coupling_eV": 1.21, "valence_top_at": "Γ", "conduction_bottom_at": "zone-boundary point k = (0, 1, 0)", "valence_spin_splitting_meV": 0, "valence_spin_splitting_coefficient_α_eV_Å": 0, "conduction_spin_splitting_meV": 0, "conduction_spin_splitting_coefficient_α_eV_Å": 0}, "structure": {"cell": {"a": 4.563, "b": 14.907, "c": 11.25}, "sites": [["Ag", "4c", 0, 0.4738, 0.25], ["Ba", "4c", 0, 0.7347, 0.25], ["La", "4a", 0, 0, 0], ["Te", "8f", 0, 0.3538, 0.0596], ["Se", "4c", 0, 0.0745, 0.25]], "relaxed_in": "r²SCAN+rVV10", "starting_structure": "a calculated one from the Open Quantum Materials Database"}, "ground_state": {"method": "r²SCAN+rVV10", "program": "dft", "energy_above_hull_meV_per_atom": 0, "magnetic_order": "none"}, "notes_on_the_results": {"notes": ["Without the coupling, the valence edge at Γ has three levels within 71 meV. With it, the second pair of levels there lies 47 meV lower than the first, and the third 279 meV lower. The closest fit to one threefold level has a split-off energy of 249 meV. That doesn't count as a value, since without the coupling another level lies only 206 meV beyond them, and may be among those pairs.", "Without the coupling, the conduction edge isn't a threefold level that lies clear of the other bands, so it gets no split-off energy."]}, "run_times": {"this_property": ["r²SCAN single point, 2 runs (12 atoms): 11 s (24 k-points) and 21 s (120 k-points) on 4 vCPUs (AMD EPYC).", "r²SCAN single point with band energies (12 atoms, 24 k-points, bands at 49 k-points): 7 s on 16 vCPUs (AMD EPYC).", "r²SCAN single point with band energies (12 atoms, 24 k-points, bands at 15 k-points): 15 s on 4 vCPUs (AMD EPYC).", "r²SCAN+SOC single point with band energies (12 atoms, 24 k-points, with a search for the band edges over many further k-points): 30 s on 16 vCPUs (AMD EPYC).", "Together these used 13 vCPU-minutes."]}}